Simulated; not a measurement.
{"formula": "Pt2B", "space_group": "P6_3/mmc", "property": "phonon spectrum", "method": {"name": "harmonic phonons by finite displacements in r²SCAN", "program": "Our DFT code for the forces and phonopy 4.13 for the interpolation, with our own scripts for the force constants and sums", "known_error": "In our tests of r²SCAN, 11 of 136 crystals with a measured structure had an imaginary mode, and in 7 crystals whose lowest mode was at 20i to 73i cm⁻¹, VASP's lay within 9 cm⁻¹ of it."}, "notes": ["The force constants are from frozen waves at 8 distinct wavevectors, on a superlattice that is at least 11 Å across. The softest waves were calculated again with more k-points.", "The electrons are smeared by 0.15 eV, which weakens any anomaly that comes from the Fermi surface.", "The zone's boundary is listed only where a wave doubles the cell.", "In a metal an imaginary mode can depend on the functional: in our test on a compound without moments, one of about 70i cm⁻¹ in r²SCAN was a real 75 in PBEsol.", "The k-points can move a metal's low modes far: in our tests a denser mesh raised one by half in one metal, and made a large imaginary one real in another.", "The dispersion's lines are in the reciprocal axes of the conventional cell, and run from Γ up to the wave that doubles the primitive cell. A point with * is interpolated, which is least sure for the lowest branches, and can make a real mode imaginary.", "A negative frequency is an imaginary one.", "The values leave out spin–orbit coupling.", "The remaining notes are on the crystal's structure and ground state.", "A real form can lie above another if it is made at high pressure or temperature. DFT can also misrank two forms, as r²SCAN puts rutile above anatase, and hcp Co above bcc."], "caution": "Some of these results are doubtful; see the notes after them.", "values": {"has_imaginary_modes": true, "most_imaginary_frequency_cm-1": -11, "most_imaginary_at": "Γ", "highest_frequency_cm-1": 560, "optical_frequencies_at_gamma_cm-1": [-11, -11, 43, 43, 63, 63, 118, 161, 201, 418, 418, 434, 434, 498, 515], "frequencies_at_zone_boundary_cm-1": {"A": [-11, -11, -11, -11, 54, 54, 54, 54, 74, 74, 185, 185, 424, 424, 424, 424, 506, 506], "M": [68, 70, 71, 81, 84, 95, 127, 135, 138, 151, 158, 168, 422, 436, 449, 450, 539, 545], "L": [68, 68, 84, 84, 85, 85, 128, 128, 148, 148, 162, 162, 439, 439, 443, 443, 542, 542]}, "dispersion_cm-1": {"(ζ, 0, 0)": {"ζ = 0": [-11, -11, 0, 0, 0, 43, 43, 63, 63, 118, 161, 201, 418, 418, 434, 434, 498, 515], "ζ = 1/24*": [-11, -5, 7, 9, 21, 43, 43, 63, 63, 118, 161, 200, 418, 420, 434, 435, 498, 514], "ζ = 1/8*": [13, 23, 23, 30, 39, 48, 58, 62, 62, 117, 161, 195, 420, 432, 436, 447, 494, 501], "ζ = 1/4": [41, 42, 48, 52, 66, 68, 75, 82, 105, 112, 162, 180, 427, 430, 469, 478, 479, 485], "ζ = 3/8*": [59, 62, 66, 72, 77, 98, 109, 119, 121, 142, 161, 165, 433, 437, 442, 457, 521, 527], "ζ = 1/2": [68, 70, 71, 81, 84, 95, 127, 135, 138, 151, 158, 168, 422, 436, 449, 450, 539, 545]}, "(ζ, ζ, 0)": {"ζ = 0": [-11, -11, 0, 0, 0, 43, 43, 63, 63, 118, 161, 201, 418, 418, 434, 434, 498, 515], "ζ = 1/6*": [41, 42, 51, 54, 67, 80, 89, 89, 110, 118, 162, 174, 435, 437, 460, 468, 492, 499], "ζ = 1/4": [70, 71, 75, 82, 84, 95, 113, 117, 119, 145, 154, 161, 430, 433, 452, 466, 539, 546], "ζ = 1/3*": [87, 87, 98, 101, 101, 105, 105, 108, 130, 130, 151, 151, 419, 419, 462, 481, 560, 560], "ζ = 1/2": [68, 70, 71, 81, 84, 95, 127, 135, 138, 151, 158, 168, 422, 436, 449, 450, 539, 545]}, "(0, 0, ζ)": {"ζ = 0": [-11, -11, 0, 0, 0, 43, 43, 63, 63, 118, 161, 201, 418, 418, 434, 434, 498, 515], "ζ = 1/8*": [-11, -11, -4, -4, 19, 44, 44, 63, 63, 114, 163, 200, 418, 418, 433, 433, 499, 515], "ζ = 1/4*": [-12, -12, -7, -7, 38, 47, 47, 61, 61, 104, 170, 196, 419, 419, 431, 431, 500, 513], "ζ = 7/24*": [-12, -12, -8, -8, 45, 48, 48, 60, 60, 100, 172, 195, 420, 420, 430, 430, 501, 512], "ζ = 3/8*": [-12, -12, -10, -10, 50, 50, 57, 58, 58, 90, 177, 191, 421, 421, 427, 427, 503, 510], "ζ = 1/2": [-11, -11, -11, -11, 54, 54, 54, 54, 74, 74, 185, 185, 424, 424, 424, 424, 506, 506]}}, "density_of_states": {"bin_width_cm-1": 40, "percent_of_modes": [4, 23, 19, 12, 8, 0, 0, 0, 0, 0, 10, 13, 5, 6, 0], "percent_imaginary": 0.3}, "mean_frequency_cm-1": null, "zero_point_energy_meV_per_atom": null, "vibrational_entropy_J_per_K_mol_atoms": null, "isochoric_heat_capacity_J_per_K_mol_atoms": null}, "structure": {"cell": {"a": 2.928, "c": 10.333}, "sites": [["Pt", "4f", "1/3", "2/3", 0.6162], ["B", "2c", "1/3", "2/3", 0.25]], "relaxed_in": "r²SCAN", "starting_structure": "a calculated one from the Materials Project"}, "ground_state": {"method": "r²SCAN", "program": "our DFT code", "energy_above_hull_meV_per_atom": 91, "magnetic_order": "none"}, "notes_on_the_results": {"notes": ["There are imaginary modes at 2 of the 8 wavevectors that were calculated. The lowest calculated mode is 11i cm⁻¹ at Γ. It has 98% of its kinetic energy on Pt, and moves the atoms mostly perpendicular to c. So the crystal, as calculated, would probably distort at 0 K, unless zero-point motion prevents it. Heat can make such a structure stable, which harmonic phonons can't show.", "The sums over the modes don't count as values, since they need every mode to be real. With every imaginary mode, which is 0.3% of all, taken as a real one of the same size, the sums over the zone give a mean frequency of 221 cm⁻¹, a zero-point energy of 41.1 meV per atom, and at 298 K an entropy of 34.6 and a heat capacity of 21.8 J/(K·mol of atoms). The lowest gap in the spectrum runs from 201 to 417 cm⁻¹.", "The remaining notes are on the crystal's structure and ground state.", "The crystal lies 91 meV per atom above another structure of this formula, one built by analogy with a form of Pd₂B, in space group Pnnm."]}, "run_times": {"this_property": ["Our DFT code, r²SCAN single point, 2 runs (6 atoms): 14 s (2,400 k-points) and 32 s (6,144 k-points) on 4 vCPUs (AMD EPYC).", "Our DFT code, r²SCAN single point, 30 runs: from 26 s (6 atoms, 2,400 k-points) to 3.1 min (24 atoms, 600 k-points) on 16 vCPUs (AMD EPYC), summing to 47 min.", "phonopy, phonon spectrum and thermal properties from given force constants (6 atoms): 2 s on 4 vCPUs (AMD EPYC).", "phonopy, phonon density of states from given force constants (6 atoms): 2 s on 4 vCPUs (AMD EPYC).", "phonopy, phonon dispersion from given force constants (6 atoms): 2 s on 4 vCPUs (AMD EPYC).", "Together these used 13 vCPU-hours."]}}